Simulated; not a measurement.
{"formula": "Cs2Cr2O7", "space_group": "C2/c", "property": "electric field gradients and quadrupole couplings", "method": {"name": "r²SCAN", "program": "dft", "known_error": "In our tests on 74 crystals, 83 quadrupole couplings of various elements lay typically 10% from the measured ones, and within 25% four times in five, though small ones can be far off."}, "notes": ["The gradients are for atoms at rest. Vzz is the tensor's principal value of largest size. A coupling is the size of eQVzz/h, for the isotope's tabulated quadrupole moment Q (Stone, IAEA, INDC(NDS)-0833, 2021). A site's number counts its element's sites in the structure's order.", "The remaining notes are on the crystal's structure and ground state.", "In a chromate or an alkali metal's vanadate, the gap in r²SCAN can be too wide, as four were by 15 to 23% in our tests."], "caution": "Some of these results are doubtful; see the notes after them.", "structure": {"cell": {"a": 13.818, "b": 7.901, "c": 8.075, "beta": 91.06}, "sites": [["Cs", "8f", 0.1453, 0.1469, 0.3397], ["Cr", "8f", 0.0983, 0.3301, 0.8486], ["O", "4e", 0, 0.5636, 0.25], ["O", "8f", 0.0584, 0.2063, 0.9905], ["O", "8f", 0.1519, 0.2161, 0.7125], ["O", "8f", 0.1727, 0.467, 0.9242]], "relaxed_in": "r²SCAN", "starting_structure": "a guess, made by putting other elements into another crystal's structure, and relaxing or resizing it with learned potentials"}, "values": {"sites": {"Cs": {"Vzz_1e21_V_per_m2": -3.95, "asymmetry": 1.0, "isotope": "133Cs", "quadrupole_coupling_size_MHz": 0.328, "highest_NQR_line_MHz": 0.063}, "Cr": {"Vzz_1e21_V_per_m2": 3.0, "asymmetry": 0.38, "isotope": "53Cr", "quadrupole_coupling_size_MHz": 10.9, "highest_NQR_line_MHz": 5.57}, "O1": {"Vzz_1e21_V_per_m2": 5.56, "asymmetry": 0.65, "Vzz_axis": "at 28° to its shortest bond (to Cr)", "isotope": "17O", "quadrupole_coupling_size_MHz": 3.44, "highest_NQR_line_MHz": 0.965}, "O2": {"Vzz_1e21_V_per_m2": -4.4, "asymmetry": 0.65, "Vzz_axis": "at 87° to its shortest bond (to Cr)", "isotope": "17O", "quadrupole_coupling_size_MHz": 2.72, "highest_NQR_line_MHz": 0.764}, "O3": {"Vzz_1e21_V_per_m2": -4.53, "asymmetry": 0.61, "Vzz_axis": "at 89° to its shortest bond (to Cr)", "isotope": "17O", "quadrupole_coupling_size_MHz": 2.8, "highest_NQR_line_MHz": 0.791}, "O4": {"Vzz_1e21_V_per_m2": -4.19, "asymmetry": 0.8, "Vzz_axis": "at 88° to its shortest bond (to Cr)", "isotope": "17O", "quadrupole_coupling_size_MHz": 2.59, "highest_NQR_line_MHz": 0.708}}}, "ground_state": {"method": "r²SCAN", "program": "dft", "energy_above_hull_meV_per_atom": 0, "magnetic_order": "none"}, "notes_on_the_results": {"notes": ["By Löwdin's projections, O1's p orbital along the axis of Vzz holds 1.52 electrons, and the two across it 1.66 each on average; O2's p orbital along the axis of Vzz holds 1.63 electrons, and the two across it 1.50 each on average; O3's p orbital along the axis of Vzz holds 1.63 electrons, and the two across it 1.50 each on average. These counts move charge from anions to cations, so they compare only between sites with like neighbours, and to about 0.03 electron. In our tests an imbalance of under 0.2 electron followed the gradient poorly.", "Where the asymmetry is near 1, Vzz's sign and axis say little."]}, "run_times": {"this_property": ["r²SCAN single point with electric field gradients (22 atoms, 90 k-points): 7 s on 16 vCPUs (AMD EPYC).", "r²SCAN single point (22 atoms, 90 k-points): 23 s on 16 vCPUs (Intel Xeon).", "Together these used 8.0 vCPU-minutes."]}}